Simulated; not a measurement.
{"formula": "Ba2PtSi", "space_group": "R3m", "property": "electric field gradients and quadrupole couplings", "method": {"name": "r²SCAN+rVV10", "program": "dft", "known_error": "These runs use's own PAW data, which differ from the ground state's."}, "notes": ["The gradients are for atoms at rest. Vzz is the tensor's principal value of largest size. A coupling is the size of eQVzz/h, for the isotope's tabulated quadrupole moment Q (Stone, IAEA, INDC(NDS)-0833, 2021). A site's number counts its element's sites in the structure's order.", "Spin–orbit coupling is left out, which can move the gradients at and beside Pt. In our tests it moved some heavy elements' by next to nothing, and Bi's in Bi₂Se₃ by over half.", "We haven't compared a gradient at Pt with measurement, so the known error doesn't cover it."], "caution": "Some of these results are doubtful; see the notes after them.", "values": {"sites": {"Ba1": {"Vzz_1e21_V_per_m2": -7.37, "asymmetry": 0.0, "isotope": "137Ba", "quadrupole_coupling_size_MHz": 42.0, "highest_NQR_line_MHz": 21.0}, "Ba2": {"Vzz_1e21_V_per_m2": -7.35, "asymmetry": 0.0, "isotope": "137Ba", "quadrupole_coupling_size_MHz": 42.0, "highest_NQR_line_MHz": 21.0}, "Pt": {"Vzz_1e21_V_per_m2": 33.4, "asymmetry": 0.0, "Vzz_axis": "along c"}, "Si": {"Vzz_1e21_V_per_m2": -0.76, "asymmetry": 0.0}}}, "structure": {"cell": {"a": 4.336, "c": 26.757}, "sites": [["Ba", "3a", 0, 0, 0], ["Ba", "3a", 0, 0, 0.1624], ["Pt", "3a", 0, 0, 0.4145], ["Si", "3a", 0, 0, 0.7479]], "relaxed_in": "r²SCAN+rVV10", "starting_structure": "a calculated one from the Alexandria database"}, "ground_state": {"method": "r²SCAN+rVV10", "program": "dft", "energy_above_hull_meV_per_atom": 90, "magnetic_order": "none"}, "notes_on_the_results": {"notes": ["By Löwdin's projections in the DFT code, Pt's d orbitals hold 9.03 electrons, and dxy + dx²−y² − (dxz + dyz)/2 − dz² is −0.12, with z along the axis of Vzz. These counts move charge from anions to cations, so they compare only between sites with like neighbours, and to about 0.03 electron. A positive imbalance makes Vzz more positive, but uneven p orbitals, which aren't counted, often outweigh it.", "The gradient at Pt is what is left of large parts that cancel.", "At Ba1, Ba2 and Si, a coarser mesh of k-points may change the gradient by up to a quarter, or by 0.04 × 10²¹ V/m² where it is small.", "The remaining notes are on the crystal's structure and ground state.", "The crystal's relaxation began in space group Cm with 4 atoms in the primitive cell, and ended within 0.03 Å of the higher symmetry of space group R3m."]}, "run_times": {"this_property": ["r²SCAN+rVV10 single point with electric field gradients (4 atoms, 7,436 k-points): 1.7 min on 16 vCPUs (Intel Xeon).", "r²SCAN+rVV10 single point with electric field gradients on a coarser k-mesh as a check (4 atoms, 2,888 k-points): 2.8 min on 4 vCPUs (Intel Xeon).", "r²SCAN+rVV10 single point (4 atoms, 1,575 k-points): 12 s on 16 vCPUs (AMD EPYC).", "Together these used 41 vCPU-minutes."]}}